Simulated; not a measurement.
{"formula": "Ca(HSeO4)2·H2O", "space_group": "P2_1/c", "property": "effective masses", "method": {"name": "r²SCAN+rVV10 without spin–orbit coupling or phonons, as the bare bands' conductivity masses, averaged over each edge's carriers at 300 K", "program": "The DFT code and BoltzTraP2 26.3.1", "known_error": "We have no test on bands as narrow as its holes', whose masses depend strongly on the functional, and whose real carriers often hop as small polarons, while in our tests the electrons' masses of 12 semiconductors were 8% off HSE06's."}, "notes": ["A carrier's mass is the harmonic mean over directions.", "The distance to the next band is the least at one k-point, among the states within 0.1 eV of the edge.", "Values are capped at 50 mₑ. A heavier mass is only rough, and the interpolation's noise can make it far too light.", "The remaining notes are on the crystal's structure and ground state.", "The gap in r²SCAN+rVV10 is typically 20 to 30% too narrow, by our tests."], "values": {"electron_mass_mₑ": 0.63, "electron_masses_by_direction_mₑ": {"at 6° from a": 0.57, "at 6° from the normal to the ab plane": 0.64, "along b": 0.71}, "electron_density_of_states_mass_mₑ": 0.62, "effective_density_of_conduction_states_at_300_K_per_cm3": 1.2e+19, "conduction_bottom_at": "Γ", "distance_to_the_next_conduction_band_eV": 0.31, "hole_mass_mₑ": 4.4, "hole_masses_by_direction_mₑ": {"normal to the bc plane": 2.7, "along b": 3.3, "along c": "over 50"}, "hole_density_of_states_mass_mₑ": 6.0, "effective_density_of_valence_states_at_300_K_per_cm3": 3.7e+20, "valence_top_at": "Γ", "distance_to_the_next_valence_band_eV": 0.0}, "structure": {"cell": {"a": 5.743, "b": 14.903, "c": 8.072, "beta": 92}, "sites": [["Ca", "4e", 0.2221, 0.1038, 0.0766], ["H", "4e", 0.1471, 0.2003, 0.5001], ["H", "4e", 0.1627, 0.205, 0.6919], ["H", "4e", 0.2586, 0.5086, 0.9639], ["H", "4e", 0.4861, 0.7043, 0.9083], ["Se", "4e", 0.239, 0.5765, 0.2193], ["Se", "4e", 0.2787, 0.6324, 0.7089], ["O", "4e", 0.0041, 0.6358, 0.1824], ["O", "4e", 0.0235, 0.665, 0.6385], ["O", "4e", 0.2041, 0.5259, 0.3972], ["O", "4e", 0.2462, 0.0119, 0.5818], ["O", "4e", 0.2348, 0.2281, 0.5925], ["O", "4e", 0.2743, 0.5258, 0.7596], ["O", "4e", 0.3146, 0.6887, 0.8929], ["O", "4e", 0.4783, 0.6338, 0.2164], ["O", "4e", 0.4962, 0.6589, 0.5971]], "relaxed_in": "r²SCAN+rVV10", "starting_structure": "a calculated one from the Materials Project"}, "ground_state": {"method": "r²SCAN+rVV10", "program": "dft", "energy_above_hull_meV_per_atom": 1, "magnetic_order": "none"}, "notes_on_the_results": {"notes": ["Holes, whose edge lies at Γ: 2.71 mₑ normal to the bc plane, 3.33 along b and 78 along c, with a harmonic mean of 4.40. Their density-of-states mass, with all bands and valleys, is 6.01 mₑ. At the edge's own wavevector, the next band lies 0.04 eV lower. Among the states within 0.1 eV of the edge, that vertical distance falls to zero."]}, "run_times": {"this_property": ["r²SCAN+rVV10 single point with band energies, 7 runs (64 atoms, 18 k-points): from 11 s (bands at 1 k-point) to 1.9 min (bands at 320 k-points) on 16 vCPUs, summing to 7.3 min.", "BoltzTraP2, band interpolation and Boltzmann transport (64 atoms, 14 bands, 522 irreducible k-points): 13 s on 4 vCPUs (Intel Xeon).", "Together these used 2.0 vCPU-hours."]}}